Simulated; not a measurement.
{"formula": "Mg2Co3CrS8", "space_group": "R-3m", "property": "Bader charges", "method": {"name": "r²SCAN, with Bader's analysis of the density", "program": "our DFT code", "known_error": "In our tests on over 100 crystals, our DFT code's and VASP's mean charges of an element differed by 0.01 e in the median, and by about 0.3 e at most, in perchlorates, where our DFT code's match a calculation with all the electrons."}, "notes": ["Sites are numbered by element in the order of the structure's list, and are given only where an element's atoms differ by 0.05 e or more.", "A Bader charge is not an oxidation state: in a salt it's usually smaller, and in an alloy it also counts how the atoms share the space.", "Our own script averages the atoms' charges, and gives any maximum of the density on a bond between two like atoms of a non-metal or metalloid to those atoms.", "The remaining notes are on the crystal's structure and ground state.", "r²SCAN can choose the wrong magnetic order, or give one to a crystal that really has none."], "caution": "The crystal's structure or ground state is in some doubt; see the notes after the results.", "values": {"mean_charges_e": {"Mg": 1.66, "Co": 0.86, "Cr": 1.41, "S": -0.91}, "charges_of_unlike_sites_e": {"S1": -0.84, "S2": -0.94}, "mean_basin_volumes_Å3": {"Mg": 6.3, "Co": 9.5, "Cr": 9.6, "S": 23.7}}, "structure": {"cell": {"a": 6.966, "c": 17.15}, "sites": [["Mg", "6c", 0, 0, 0.3749], ["Co", "9d", 0.5, 0, 0.5], ["Cr", "3a", 0, 0, 0], ["S", "6c", 0, 0, 0.2322], ["S", "18h", 0.1481, 0.8519, 0.0926]], "relaxed_in": "r²SCAN", "starting_structure": "a calculated one from the Materials Project"}, "ground_state": {"method": "r²SCAN", "program": "our DFT code", "energy_above_hull_meV_per_atom": 74, "magnetic_order": "antiferromagnetic"}, "notes_on_the_results": {"notes": ["The remaining notes are on the crystal's structure and ground state.", "Without a U, the gap in r²SCAN of a compound with moments on an open d shell can be several times too narrow."]}, "run_times": {"this_property": ["Our DFT code, r²SCAN single point with Bader charges (28 atoms, 98 k-points, spin-polarised): 41 s on 16 vCPUs (AMD EPYC)."]}}